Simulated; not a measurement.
{"formula": "WPd4Ag", "space_group": "Pmmm", "property": "Bader charges", "method": {"name": "r²SCAN, with Bader's analysis of the density", "program": "our DFT code", "known_error": "In our tests on over 100 crystals, our DFT code's and VASP's mean charges of an element differed by 0.01 e in the median, and by about 0.3 e at most, in perchlorates, where our DFT code's match a calculation with all the electrons."}, "notes": ["Sites are numbered by element in the order of the structure's list, and are given only where an element's atoms differ by 0.05 e or more.", "A Bader charge is not an oxidation state: in a salt it's usually smaller, and in an alloy it also counts how the atoms share the space.", "Our own script averages the atoms' charges, and gives any maximum of the density on a bond between two like atoms of a non-metal or metalloid to those atoms.", "Electrons between the atoms, as in an electride, count as an atom's unless the density has a maximum there.", "The values leave out spin–orbit coupling."], "values": {"mean_charges_e": {"W": 0.97, "Pd": -0.27, "Ag": 0.1}, "charges_of_unlike_sites_e": {"Pd1": -0.21, "Pd2": -0.33}, "mean_basin_volumes_Å3": {"W": 14.1, "Pd": 15.5, "Ag": 15.5}}, "structure": {"cell": {"a": 2.771, "b": 3.988, "c": 8.279}, "sites": [["W", "1a", 0, 0, 0], ["Pd", "2q", 0, 0, 0.3214], ["Pd", "2t", 0.5, 0.5, 0.1602], ["Ag", "1h", 0.5, 0.5, 0.5]], "relaxed_in": "r²SCAN", "starting_structure": "a calculated one from the Alexandria database"}, "ground_state": {"method": "r²SCAN", "program": "our DFT code", "energy_above_hull_meV_per_atom": 33, "magnetic_order": "none"}, "run_times": {"this_property": ["Our DFT code, r²SCAN single point with Bader charges (6 atoms, 936 k-points): 19 s on 4 vCPUs (AMD EPYC)."]}}